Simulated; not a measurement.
{"formula": "Fe8Sn2B3", "space_group": "Pmmn", "property": "orbital make-up of the electronic states", "method": {"name": "r²SCAN, with Löwdin's projections of the states", "program": "our DFT code", "known_error": "In our tests on 61 crystals, our DFT code and VASP agreed within 0.05 eV on a centre and 1 point on a share nine times in ten, but another choice of orbitals often changes a share by 10 to 60% of itself, and typically moves a centre by 0.1 eV, or by 0.3 for an early metal's d and 0.7 for a metal's p."}, "notes": ["Our DFT code projects the states on free atoms' orbitals, made orthogonal by Löwdin's method, and our own script averages over energy, so counts and shares are approximate.", "A shell's centre is the mean energy of the middle 80% of its filled states, over all its element's atoms, and its marks are the means around their 10% and 90% points. Its count includes its share of the bonds, so a formally empty shell has one too.", "Energies are from the Fermi level, and states are counted down to −12 eV, or −17 for Sn 5s, Sn 5p and B 2p. A shell may have gaps between its marks, so its centre is a mean and needn't be a level. Weight in a distant band can pull a mark far out, and the centre too.", "Densities of states are of both spins, and are converged to about 5%, except beside narrow peaks and in dips. Those at the Fermi level are averaged over about 0.1 eV, so beside a steep edge they take in its tail.", "The rest of the states lies in shells that aren't named, such as most elements' outer s, or in no orbital, as between the atoms. Most metals' empty p shells aren't projected on, so their neighbours' counts and shares take in part of that weight.", "These states are calculated without spin–orbit coupling, which would split Sn 5p.", "The remaining notes are on the crystal's structure and ground state.", "r²SCAN puts the magnetic metals Cr, Fe and Co too low in energy beside many of their compounds, so one that has been made can seem unstable, most of all where that element is among its competing phases. r²SCAN puts grey tin, the reference for Sn, about 0.1 eV per atom too far below white tin, the metal (against the real difference in Mehl et al., arXiv:2010.07168). So a metal's formation energy can be about 0.1 eV too high for each Sn atom, as our fit to measured intermetallics also finds, with a wide scatter. That changes its energy above the hull only where elemental Sn is a competing phase.", "r²SCAN can give a metal moments that are too large, or that the real one lacks, and can choose the wrong order."], "caution": "The crystal's structure or ground state is in some doubt; see the notes after the results.", "structure": {"origin_choice": 2, "cell": {"a": 2.965, "b": 14.987, "c": 6.792}, "sites": [["Fe", "2a", 0.25, 0.25, 0.1332], ["Fe", "2b", 0.25, 0.75, 0.2953], ["Fe", "4e", 0.25, 0.0357, 0.2523], ["Fe", "4e", 0.25, 0.111, 0.6282], ["Fe", "4e", 0.25, 0.664, 0.64], ["Sn", "4e", 0.25, 0.6159, 0.0305], ["B", "2a", 0.25, 0.25, 0.4819], ["B", "4e", 0.25, 0.5301, 0.5301]], "relaxed_in": "r²SCAN", "starting_structure": "a guess, made by putting other elements into a known structure and scaling its cell"}, "values": {"filled_shells": {"Fe 3d": {"electrons_per_atom": 6.8, "centre_eV": -2.87, "lower_mark_eV": -5.2, "upper_mark_eV": -1.0}, "Sn 5s": {"electrons_per_atom": 1.4, "centre_eV": -8.57, "lower_mark_eV": -10.9, "upper_mark_eV": -3.6}, "Sn 5p": {"electrons_per_atom": 3.1, "centre_eV": -4.17, "lower_mark_eV": -7.9, "upper_mark_eV": -1.4}, "B 2p": {"electrons_per_atom": 2.8, "centre_eV": -5.23, "lower_mark_eV": -9.1, "upper_mark_eV": -2.1}}, "states_at_the_fermi_level_per_eV_per_atom": 0.5, "mean_states_per_eV_per_atom_in_ranges_from_the_fermi_level": {"−1.5 to 0 eV": 0.58, "−0.3 to 0 eV": 0.5, "0 to 0.3 eV": 0.46, "0 to 1.5 eV": 0.72}, "shares_at_the_fermi_level_percent": {"Fe 3d": 80, "Sn 5p": 6, "B 2p": 6, "Sn 5s": 1, "the rest": 7}, "states_at_the_fermi_level_per_eV_per_atom_of_its_element": {"Fe 3d": 0.64, "Sn 5s": 0.037, "Sn 5p": 0.2, "B 2p": 0.13}}, "ground_state": {"method": "r²SCAN", "program": "our DFT code", "energy_above_hull_meV_per_atom": 127, "magnetic_order": "ferromagnetic"}, "notes_on_the_results": {"notes": ["Within 1.5 eV of the Fermi level the density of states, per eV and atom and averaged over about 0.1 eV, is highest (1.10) at the upper end of that range. Within 1.5 eV of the Fermi level it is lowest (0.44) at +0.15 eV.", "The remaining notes are on the crystal's structure and ground state.", "The crystal's relaxation moved far from the starting structure."]}, "run_times": {"this_property": ["Our DFT code, r²SCAN single point with density of states (26 atoms, 216 k-points, 1,100-point k-mesh for the density of states, spin-polarised): 4.2 min on 16 vCPUs (AMD EPYC)."]}}